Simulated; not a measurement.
{"formula": "LaYSi", "space_group": "P4/nmm", "property": "optical response and colour of a metal", "method": {"name": "r²SCAN", "program": "dft", "known_error": "In our tests on 21 metals, its reflectance near 633 nm missed the measured one by 4 percentage points in the median, but by 19 to 28 in copper, TiN and AuAl₂, and in an earlier test by 38 in VN."}, "notes": ["The spectrum is that of independent particles, without local fields or spin–orbit coupling. The free electrons' damping isn't calculated, but taken as 0.1 eV. The transitions between bands are smeared by 0.1 eV, and their lifetimes, which would smooth peaks and dips, are left out.", "A reflectance is a flat surface's at normal incidence, and the colour is that of its mirror reflection in daylight. They and ε are means over polarisations. The film is free-standing and has that mean ε, and the sunlight is AM1.5G. The sphere is far smaller than the wavelength, and a value for a range is a mean over photon energy. The dip is the lowest clear local minimum from 390 to 750 nm, and its place is only rough.", "These are the figures of the magnetic order that is given, and can change much with that order. The plasma energy and colour can be far off if the moments are false. r²SCAN misplaces the f levels of La, so the transitions from or to them are unreliable.", "The lowest plasmon is taken as the first energy at which ε₁ rises through zero with an ε₂ under 2, or under 5 if that zero is sharp. The strongest peak of energy loss can lie far higher. Over 8 eV ε₁ often grazes zero, so the plasmon can be many eV wide, and another zero could have counted. Its energy hasn't been tested against measurement.", "The remaining notes are on the crystal's structure and ground state.", "r²SCAN can give a metal moments that are too large, or that the real one lacks, and can choose the wrong order."], "caution": "The crystal's structure or ground state is in some doubt; see the notes after the results.", "values": {"unscreened_plasma_energy_of_free_electrons_eV": 2.38, "polarisation_of_plasmon_and_onset": "none, as they are those of the mean ε", "lowest_plasmon_eV": 13.08, "interband_onset_eV": null, "reflectance_percent": {"450 nm": 43, "550 nm": 51, "633 nm": 48, "650 nm": 47}, "permittivity_at_633_nm": {"ε1": 11, "ε2": 20}, "dip_in_reflectance": {"wavelength_nm": 440, "reflectance_percent": 43}, "interband_ε2": {"0.5 eV": 23, "0.75 eV": 18, "1 eV": 17, "1.25 eV": 16, "1.5 eV": 12, "2 eV": 20, "3 eV": 14, "5 eV": 7.9}, "colour_CIELAB": {"L*": 76, "a*": -4, "b*": 6, "C*": 7}, "sunlight_absorbed_by_an_opaque_piece_percent": 54, "daylight_through_a_10_nm_film_percent": 23, "width_of_hyperbolic_range_eV": 0.0, "absorption_of_a_small_sphere_in_water_um2_per_um3": {"400 to 700 nm": 14, "700 to 1350 nm": 5.5}, "mean_interband_ε2_from_800_to_2500_nm": 17}, "structure": {"origin_choice": 2, "cell": {"a": 4.552, "c": 8.198}, "sites": [["La", "2c", 0.25, 0.25, 0.3647], ["Y", "2a", 0.75, 0.25, 0], ["Si", "2c", 0.25, 0.25, 0.7564]], "relaxed_in": "r²SCAN", "starting_structure": "a calculated one from the Alexandria database"}, "ground_state": {"method": "r²SCAN", "program": "dft", "energy_above_hull_meV_per_atom": 47, "magnetic_order": "ferromagnetic"}, "notes_on_the_results": {"notes": ["The free electrons' plasma energy is 2.38 eV (2.3 across c and 2.5 along c). The mean ε₁ first rises through zero at 0.50 eV, but with an ε₂ of 28 that is too damped to count as a plasmon. The lowest zero that is sharp, or has little loss, is the plasmon at 13.08 eV.", "Up to 8 eV, the mean ε₂ of the transitions between bands has local peaks of 20 at 2.1 eV and 7.9 at 5.0 eV. It is already over 1 at 0.3 eV, the lowest energy that is looked at, so no onset is given. A clear window, in which it stays under 1 just above the plasmon, is looked for only where the plasmon lies under 5 eV.", "At 633 nm, depending on the polarisation, it reflects 45% across c and 55% along c, a contrast of 9 points by the unrounded values.", "Between 0.5 and 5 eV, a small sphere of it in water absorbs with its most prominent peak at 4.32 eV, where its cross-section for each volume is 67 μm² per μm³ and ε is −1.8 + 5.1i for the polarisation that absorbs most. The sphere's plasmon needs ε₁ near −3.5 and a small ε₂.", "From 2.15 eV to 3.42 eV, ε₁ is negative for one polarisation and positive for another, and that is the widest of several such stretches. But to count as hyperbolic it has to be larger in size than ε₂ in both, and no such range is 0.05 eV wide. Within that stretch it comes nearest at 2.63 eV, where ε is 2.8 + 13i across c and −2.8 + 13i along c.", "The remaining notes are on the crystal's structure and ground state.", "Another structure of this formula, one built by analogy with a form of LaScSi, in space group I4/mmm, lies 12 meV per atom below the crystal."]}, "run_times": {"this_property": ["r²SCAN single point with independent-particle optics (6 atoms, 512 k-points, 111 bands, k·p interpolation between the k-points, spin-polarised): 5.0 min on 4 vCPUs (Intel Xeon)."]}}